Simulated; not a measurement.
{"formula": "Hf2TiNi2Pd2As4", "space_group": "Pm", "property": "relaxed structure and formation energy", "method": {"name": "r²SCAN", "program": "dft", "known_error": "On compounds other than oxides and halides in our tests, it missed measured formation enthalpies by 0.06 eV per atom and volumes by 1.6% on average. Its competing phases and elements may have used any of our builds. Put on one zero, their energies agreed within 0.13 meV per atom in nine of ten, but about one magnetic run in fifty ended in another state."}, "notes": ["A learned potential took the relaxation's first steps, and DFT finished it. No distortion of lower symmetry was looked for, except any that an order of spins or orbitals brings, so the crystal may be unstable against one.", "The values with spin–orbit coupling rest on a further run, with no atom moved. All the others leave it out.", "The hull is built from a list of measured and predicted phases of these elements, in the same method. Most of those were relaxed by a learned potential and then loosely by DFT, which in a few left the potential's cell as it was.", "In our tests the cohesive energies of 22 transition metals missed by 0.4 eV per atom on average, and a compound carries its elements' errors in proportion.", "A label such as Hf1 counts that element's sites, in the structure's order.", "The formation energy is relative to hcp Hf, ω-Ti (lower in r²SCAN than its usual form), ferromagnetic fcc Ni, fcc Pd (ferromagnetic in r²SCAN, unlike the real metal; the moments lower that metal by about 10 meV per Pd atom) and black As (not its usual form).", "Our list of phases has no other structure of this formula, so none was compared."], "caution": "Some of these results are doubtful; see the notes after them.", "structure": {"cell": {"a": 6.471, "b": 3.814, "c": 7.305, "beta": 90.11}, "sites": [["Hf", "1a", 0, 0, 0], ["Hf", "1a", 0.495, 0, 0.1503], ["Ti", "1b", 0.5601, 0.5, 0.5238], ["Ni", "1a", 0.4132, 0, 0.7732], ["Ni", "1a", 0.8952, 0, 0.3791], ["Pd", "1b", 0.1847, 0.5, 0.2668], ["Pd", "1b", 0.6723, 0.5, 0.8942], ["As", "1a", 0.2794, 0, 0.4773], ["As", "1a", 0.7991, 0, 0.6842], ["As", "1b", 0.2733, 0.5, 0.9177], ["As", "1b", 0.7859, 0.5, 0.225]], "relaxed_in": "r²SCAN", "before_relaxation": {"source": "a calculated one from the Open Quantum Materials Database", "space_group": "Pm", "cell": {"a": 6.467, "b": 3.835, "c": 7.363, "beta": 90.1}, "sites": [["Hf", "1a", 0, 0, 0], ["Hf", "1a", 0.4942, 0, 0.148], ["Ti", "1b", 0.562, 0.5, 0.5199], ["Ni", "1a", 0.4131, 0, 0.7708], ["Ni", "1a", 0.8934, 0, 0.3773], ["Pd", "1b", 0.1844, 0.5, 0.2662], ["Pd", "1b", 0.6734, 0.5, 0.8894], ["As", "1a", 0.2793, 0, 0.4759], ["As", "1a", 0.804, 0, 0.6822], ["As", "1b", 0.2725, 0.5, 0.9153], ["As", "1b", 0.7848, 0.5, 0.221]]}}, "values": {"formation_energy_eV_per_atom": -0.775, "energy_above_hull_meV_per_atom": 37, "cohesive_energy_eV_per_atom": 4.99, "band_gap_eV": 0.0, "states_at_fermi_level_per_eV_per_atom": 0.18, "unenhanced_sommerfeld_coefficient_mJ_per_K2_per_mol_of_atoms": 0.41, "density_g_per_cm3": 9.53, "volume_Å3_per_atom": 16.39, "magnetic_order": "none", "formation_energy_with_spin_orbit_eV_per_atom": -0.773, "band_gap_with_spin_orbit_eV": 0.0, "states_at_fermi_level_with_spin_orbit_per_eV_per_atom": 0.18, "dimensions_of_bonding": 3, "is_polar": true, "nearest_neighbours_Å": {"Ni–As": 2.32, "Pd–As": 2.52, "Ti–As": 2.63, "Hf–As": 2.65}, "neighbours": {"Hf1": "5 As (1 at 2.65, 2 at 2.67 and 2 at 2.88 Å), 2 Ni at 2.85 and 3.15 Å, 4 Pd (2 at 2.95 and 2 at 2.98 Å) and 2 Hf at 3.38 and 3.45 Å", "Hf2": "5 As (2 at 2.73, 1 at 2.77 and 2 at 2.93 Å), 2 Ni at 2.80 and 3.08 Å, 4 Pd (2 at 2.90 and 2 at 2.91 Å), 2 Ti at 3.35 Å and 2 Hf at 3.38 and 3.45 Å", "Ti": "5 As (1 at 2.63, 2 at 2.66 and 2 at 2.72 Å), 2 Pd at 2.80 and 3.07 Å, 4 Ni (2 at 2.80 and 2 at 3.08 Å) and 2 Hf at 3.35 Å [1 more As at 3.43 Å]", "Ni1": "4 As (1 at 2.33, 2 at 2.36 and 1 at 2.58 Å), 2 Pd at 2.69 Å, 2 Hf at 2.80 and 3.15 Å and 2 Ti at 2.80 Å", "Ni2": "4 As (3 at 2.32 and 1 at 2.59 Å), 2 Pd at 2.80 Å, 2 Hf at 2.85 and 3.08 Å and 2 Ti at 3.08 Å", "Pd1 and Pd2": "4 As at 2.52 to 2.61 Å, 2 Ni at 2.69 to 2.80 Å, 4 Hf at 2.90 to 2.98 Å and 1 Ti at 2.80 to 3.07 Å", "As1 and As2": "2 Ni at 2.32 to 2.59 Å, 2 Pd at 2.52 to 2.58 Å, 2 Ti at 2.66 to 2.72 Å and 1 Hf at 2.65 to 2.77 Å", "As3": "2 Ni at 2.36 Å, 2 Pd at 2.59 and 2.61 Å and 4 Hf (2 at 2.67 and 2 at 2.93 Å)", "As4": "2 Ni at 2.32 Å, 2 Pd at 2.52 and 2.60 Å, 1 Ti at 2.63 Å and 4 Hf (2 at 2.73 and 2 at 2.88 Å)"}, "shortest_distances_of_other_pairs_Å": {"Ti–Ti": 3.81, "Ni–Ni": 3.81, "Pd–Pd": 3.81}, "lowest_mixture_of_other_formulas": [{"formula": "Hf3Pd4As4", "space_group": "Pm", "share_of_atoms": 0.43, "formation_energy_eV_per_atom": -0.847, "structure_is_from": "OQMD"}, {"formula": "Ti3Ni4As4", "space_group": "Pm", "share_of_atoms": 0.333, "formation_energy_eV_per_atom": -0.76, "structure_is_from": "OQMD"}, {"formula": "Hf3Ni3As4", "space_group": "I-43d", "share_of_atoms": 0.199, "formation_energy_eV_per_atom": -0.851, "structure_is_from": "Alexandria"}, {"formula": "HfPd5As", "space_group": "P4/mmm", "share_of_atoms": 0.034, "formation_energy_eV_per_atom": -0.684, "structure_is_from": "Alexandria"}, {"formula": "NiPd2As2", "space_group": "Ibam", "share_of_atoms": 0.004, "formation_energy_eV_per_atom": -0.381, "structure_is_by_analogy": true}], "energy_above_that_mixture_meV_per_atom": 37}, "notes_on_the_results": {"notes": ["The states at the Fermi level are averaged over about 0.1 eV. Its bands overlap so little that this average may be what gives it most of them, so they and the Sommerfeld coefficient are only rough.", "Through its 5 As, Hf1 shares edges with 4 Hf, 2 Ni and 4 Pd, and corners with 4 Hf (Hf–As–Hf 131 to 133°), 4 Ti, 6 Ni and 2 Pd. Through its 5 As, Hf2 shares edges with 4 Hf, 2 Ti, 2 Ni and 4 Pd, and corners with 4 Hf (Hf–As–Hf 131 to 133°), 6 Ni and 2 Pd. Through its 5 As, Ti shares edges with 2 Hf, 2 Ti, 4 Ni and 2 Pd, and corners with 4 Hf, 2 Ni and 6 Pd. Through its 4 As, Ni1 shares edges with 2 Hf, 2 Ti and 2 Pd, and corners with 6 Hf, 4 Ni (Ni–As–Ni 108 to 128°) and 4 Pd. Through its 4 As, Ni2 shares edges with 2 Hf, 2 Ti and 2 Pd, and corners with 6 Hf, 2 Ti, 4 Ni (Ni–As–Ni 110 to 128°) and 4 Pd. Through its 4 As, each Pd shares edges with 4 Hf, 1 Ti and 2 Ni, and corners with 2 Hf, 3 Ti, 4 Ni and 4 Pd (Pd–As–Pd 95 to 114°).", "No lower state came from starting with parallel or opposed spins.", "It has no gap, as the valence and conduction bands overlap, by at least 0.18 eV.", "With spin–orbit coupling it has no gap, as the valence and conduction bands overlap by at least 0.17 eV. Without it there is none, as they overlap by at least 0.18 eV. The two overlaps come from different k-points, so a change in them needn't all be the coupling's.", "Its bands, in r²SCAN, touch or overlap only slightly, and that functional can close a real gap."]}, "run_times": {"relaxation_and_ground_state": ["The learned potential PET-OMat, first guess at the structure, which DFT may not use (11 atoms): 8 s on 4 vCPUs (AMD EPYC).", "r²SCAN single point, 3 runs (11 atoms): from 36 s (48 k-points, spin-polarised) to 61 s (192 k-points, light settings) on 4 vCPUs (Intel Xeon), summing to 2.6 min.", "r²SCAN single point, 8 runs: from 23 s (11 atoms, 192 k-points, spin-polarised, light settings) to 58 s (22 atoms, 96 k-points, spin-polarised, light settings) on 16 vCPUs, summing to 5.3 min.", "r²SCAN relaxation (11 atoms, 210 k-points, 6 steps): 38 s on 16 vCPUs (Intel Xeon).", "r²SCAN single point with band energies, 4 runs (11 atoms, 240 k-points): from 13 s (bands at 30 k-points) to 74 s (bands at 1,149 k-points) on 16 vCPUs, summing to 2.9 min.", "r²SCAN single point with density of states (11 atoms, 96 k-points, 768-point k-mesh for the density of states): 23 s on 16 vCPUs (Intel Xeon).", "r²SCAN+SOC single point with density of states (11 atoms, 96 k-points, 768-point k-mesh for the density of states): 3.2 min on 16 vCPUs (Intel Xeon).", "r²SCAN+SOC single point with band energies (11 atoms, 96 k-points, bands at 14 k-points): 22 s on 16 vCPUs (AMD EPYC).", "Together these used 3.6 vCPU-hours."]}}